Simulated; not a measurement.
{"material": "amorphous SiO₂/largely crystalline HfO₂ with an oxide layer of 50% Ba and 50% In, at 3.6×10¹⁴ cations/cm²", "family": "thinner and thicker dipole layers between amorphous silica and largely crystalline hafnia", "design": {"dopant": "Ba", "codopant": "In", "share": 50, "cations": 4}, "added_cations_1e14_per_cm2": {"Ba": 1.81, "In": 1.81}, "method": "Learned potentials made this structure. NEP89 quenched the two films, and PET-MAD relaxed them, and then, with every mass set to 25 u, melted the middle of the stack at 5000 K, held it at 3200 K for 4.5 ps, cooled it to 1400 K in 9 ps and then to 100 K, and relaxed it. r²SCAN at 500 eV (PAW, Γ point, dipole correction) then relaxed it for up to 12 steps, towards 0.12 eV/Å. Atoms tagged 0 stayed where the potentials put them, and those tagged 2 moved as one body. The undoped stacks' and crystalline oxides' values were calculated beforehand in the DFT code, with the same PAW files. A threshold shift is the vacuum step of a blank, which is the same stack with a layer of HfO₂, less this stack's. The blank's layer has as many cations as this one. What HSE06 adds to the blank is taken from a blank with eight. No cell was tested for whether bonds still join the silica to the hafnia.", "check_against_measurements": "At this dose the method failed its check. With La, Al and Y, mean shifts from the blank were 0.165 V off, where predicting no shift gives 0.166, though the three came out in the measured order. From the stack with no layer, which wasn't the check's zero, they were 0.05 V off. The measured values were interpolated or scaled from other doses, and the other elements and quantities are unchecked at this one. No measured shift was compared for Ba. No measured shift was compared for In.", "limits": "There is no silicon channel, gate metal or fixed charge, and the layer was put at the interface by hand. The potentials have no explicit long-range electrostatics. PET-MAD's energies favour large dipoles more than r²SCAN's do, so it probably exaggerates differences between layers. The slab's free faces can set its gap. The melt's height is fixed by an assumed volume for each oxide, which the added thickness mostly repeats.", "note": "This is one small glass. Its step scatters from glass to glass by 0.6 to 1.2 V, depending on the layer, so only the mean of many is a prediction. A state's shares are as the DFT code divides it among the atoms, and another division would give other shares.", "zero_of_the_shifts": "The blank only adds HfO₂ to HfO₂, which should shift nothing, yet its vacuum step lies 0.21 ± 0.05 V from that of the stack with no layer, for an unknown cause. So the zero of these shifts is unsure by about that much, and those from the blank were mostly more negative than the measured ones.", "threshold_shift_of_all_cells_V": {"mean": -0.468, "standard_error": 0.082, "cells": 128, "mean_from_the_stack_with_no_layer": -0.255}, "r2SCAN": {"vacuum_step_hafnia_less_silica_eV": -1.224, "slab_gap_eV": 4.174, "highest_filled_state_shares": {"Si": 0.07, "O": 0.93, "Hf": 0.0, "Ba": 0.0, "In": 0.0}, "lowest_empty_state_shares": {"Si": 0.06, "O": 0.6, "Hf": 0.12, "Ba": 0.02, "In": 0.21}, "threshold_shift_V": -0.596, "largest_force_left_eV_per_angstrom": 0.044, "dopants": {"Ba": {"effective_coordination_number": 6.21, "oxygen_bond_angstrom": 2.724, "share_of_its_oxygens_on_Si": 0.33, "share_of_its_oxygens_on_Hf": 0.75}, "In": {"effective_coordination_number": 3.94, "oxygen_bond_angstrom": 2.05, "share_of_its_oxygens_on_Si": 0.5, "share_of_its_oxygens_on_Hf": 0.62}}, "Si_O_Si_bridges": 43, "oxygens_on_one_Si": 9, "O_O_bonds": 0}, "structure_from_the_learned_potentials": {"cell_angstrom": [10.5, 10.5, 28.0], "elements": "Si Si Si O O O O O Si O O O O O O O O O Si O Si O O O Si O O O O O Si O Si O O Si Si O Si Si Si O O O Si O O O Si O O Si O Si Si O O O O O O O O Si O O O Si Si O Si Si Hf O O Hf Hf O Hf O O O O O O Hf O Hf O Hf Hf O O Hf Hf O O O O Hf O O Hf O O O O Hf Hf Hf O Hf O O O O O Hf O O O O O Hf O Hf Hf O Hf O O O Hf O Hf O O O O O Hf O O O Ba O In O In O Ba O O", "tags": "101000110010010110110100101010110101100011110110011011010001100101011000122122212221121222221212122211121121112211112121112121221111222221211121111111111", "positions_angstrom": [[4.744, 8.414, 11.383], [5.356, 6.507, 5.973], [5.57, 1.58, 9.332], [4.18, 5.397, 5.812], [1.628, 4.806, 5.741], [1.114, 8.47, 7.908], [5.002, 2.458, 10.552], [5.268, 4.46, 12.443], [8.049, 5.33, 6.185], [6.78, 2.412, 8.638], [9.278, 0.846, 13.808], [6.089, 2.103, 6.121], [2.906, 4.525, 8.037], [3.112, 3.144, 12.298], [0.042, 10.028, 6.109], [0.325, 4.956, 12.083], [4.995, 7.056, 12.178], [6.75, 5.894, 5.38], [3.019, 5.552, 9.27], [8.153, 9.615, 11.744], [1.043, 8.726, 6.315], [5.377, 8.12, 9.912], [2.514, 9.02, 5.756], [9.442, 9.755, 8.441], [1.06, 1.832, 9.406], [4.476, 9.098, 7.66], [3.178, 8.805, 11.315], [7.927, 3.803, 6.694], [3.274, 0.853, 13.503], [8.487, 1.21, 6.89], [9.929, 4.05, 11.055], [0.17, 2.921, 10.157], [0.017, 8.71, 9.065], [1.038, 7.46, 12.073], [3.513, 2.834, 6.1], [2.562, 2.297, 13.584], [9.903, 2.348, 13.562], [0.571, 7.324, 5.655], [4.574, 1.642, 6.473], [4.758, 7.742, 8.494], [4.337, 3.646, 11.364], [9.16, 3.19, 12.288], [6.327, 0.345, 10.076], [5.544, 9.556, 12.151], [0.358, 5.767, 6.094], [2.399, 1.366, 9.933], [0.77, 9.35, 10.314], [5.62, 6.753, 7.556], [9.351, 6.058, 8.62], [1.74, 5.762, 10.225], [9.149, 4.958, 9.909], [4.083, 9.208, 6.079], [4.061, 4.835, 10.272], [1.574, 5.965, 11.84], [9.804, 0.37, 7.313], [9.666, 7.402, 9.437], [4.896, 7.964, 5.354], [0.142, 5.61, 7.715], [4.504, 1.344, 8.077], [6.815, 1.256, 12.631], [2.871, 5.74, 12.806], [0.369, 1.413, 8.017], [4.37, 0.25, 5.655], [4.513, 5.814, 13.081], [9.456, 5.36, 5.359], [9.403, 2.995, 14.988], [3.315, 7.041, 8.66], [1.612, 8.947, 11.653], [6.79, 10.477, 11.621], [8.207, 6.273, 7.506], [3.06, 4.377, 6.413], [7.349, 2.369, 7.102], [7.339, 1.143, 14.532], [9.756, 5.314, 22.59], [6.26, 8.12, 22.645], [8.031, 10.157, 18.401], [1.01, 9.272, 22.214], [9.758, 0.064, 22.591], [8.007, 4.021, 22.219], [8.303, 3.498, 17.843], [1.008, 7.802, 20.823], [1.006, 5.277, 20.632], [2.757, 5.314, 22.585], [4.164, 6.701, 16.989], [6.126, 10.232, 14.955], [2.758, 1.438, 21.115], [6.151, 9.359, 18.39], [8.01, 9.271, 22.218], [6.255, 2.871, 22.646], [6.257, 1.435, 21.12], [1.007, 4.022, 22.213], [8.006, 2.55, 20.832], [2.773, 2.789, 15.147], [2.759, 6.688, 21.115], [7.915, 5.399, 18.409], [4.516, 0.027, 20.633], [2.68, 6.557, 19.035], [2.759, 8.124, 22.641], [4.513, 5.278, 20.634], [4.508, 4.021, 22.216], [6.298, 6.493, 19.018], [3.898, 9.409, 16.619], [0.901, 10.298, 18.48], [8.009, 7.801, 20.829], [1.009, 9.063, 16.782], [9.778, 9.09, 18.713], [8.007, 5.274, 20.635], [2.61, 7.913, 17.348], [9.785, 7.866, 16.547], [6.418, 2.496, 17.302], [4.51, 7.802, 20.827], [9.756, 1.435, 21.118], [2.726, 9.232, 18.851], [2.687, 1.296, 18.897], [9.764, 6.078, 18.987], [1.042, 6.546, 16.967], [8.007, 0.025, 20.636], [9.73, 2.296, 17.016], [6.257, 5.312, 22.592], [9.73, 1.198, 18.844], [5.954, 4.361, 17.698], [8.337, 6.294, 16.695], [1.006, 0.027, 20.631], [2.524, 2.503, 17.158], [9.761, 8.123, 22.641], [4.474, 10.417, 18.482], [4.512, 9.272, 22.216], [1.006, 2.55, 20.824], [1.097, 5.289, 18.495], [6.464, 2.739, 15.268], [6.24, 1.342, 18.968], [0.664, 3.636, 17.474], [6.259, 6.685, 21.119], [4.508, 2.552, 20.826], [9.757, 6.686, 21.117], [6.258, 0.062, 22.594], [2.759, 0.064, 22.584], [0.96, 2.302, 13.312], [2.756, 2.874, 22.639], [7.969, 1.148, 16.774], [4.52, 5.514, 18.483], [4.486, 1.519, 16.987], [9.758, 2.873, 22.643], [5.185, 5.964, 14.498], [6.165, 7.901, 16.001], [1.068, 9.878, 12.814], [9.634, 9.322, 13.135], [3.027, 4.132, 18.208], [4.176, 0.303, 15.144], [0.959, 1.178, 16.867], [7.527, 4.9, 14.21], [9.535, 7.92, 14.603], [8.291, 9.134, 16.707]]}, "structure_after_r2SCAN": {"cell_angstrom": [10.5, 10.5, 28.0], "elements": "Si Si Si O O O O O Si O O O O O O O O O Si O Si O O O Si O O O O O Si O Si O O Si Si O Si Si Si O O O Si O O O Si O O Si O Si Si O O O O O O O O Si O O O Si Si O Si Si Hf O O Hf Hf O Hf O O O O O O Hf O Hf O Hf Hf O O Hf Hf O O O O Hf O O Hf O O O O Hf Hf Hf O Hf O O O O O Hf O O O O O Hf O Hf Hf O Hf O O O Hf O Hf O O O O O Hf O O O Ba O In O In O Ba O O", "tags": "101000110010010110110100101010110101100011110110011011010001100101011000122122212221121222221212122211121121112211112121112121221111222221211121111111111", "positions_angstrom": [[4.708, 8.335, 11.423], [5.356, 6.507, 5.973], [5.534, 1.604, 9.311], [4.18, 5.397, 5.812], [1.628, 4.806, 5.741], [1.114, 8.47, 7.908], [4.915, 2.503, 10.488], [5.016, 4.38, 12.473], [8.049, 5.33, 6.185], [6.78, 2.412, 8.638], [8.99, 1.001, 13.7], [6.089, 2.103, 6.121], [2.906, 4.525, 8.037], [2.726, 3.44, 11.812], [0.042, 10.028, 6.109], [0.183, 4.966, 12.006], [4.954, 7.001, 12.282], [6.75, 5.894, 5.38], [3.026, 5.572, 9.248], [8.15, 9.72, 11.527], [1.043, 8.726, 6.315], [5.334, 8.043, 9.95], [2.514, 9.02, 5.756], [9.442, 9.755, 8.441], [1.067, 1.856, 9.384], [4.476, 9.098, 7.66], [3.141, 8.74, 11.426], [7.927, 3.803, 6.694], [3.091, 1.179, 12.925], [8.487, 1.21, 6.89], [9.84, 4.066, 10.921], [0.201, 3.018, 10.044], [0.017, 8.71, 9.065], [0.934, 7.428, 12.033], [3.513, 2.834, 6.1], [2.212, 2.513, 13.059], [9.601, 2.458, 13.28], [0.571, 7.324, 5.655], [4.574, 1.642, 6.473], [4.758, 7.742, 8.494], [4.221, 3.729, 11.212], [8.893, 3.231, 11.978], [6.167, 0.269, 9.957], [5.59, 9.465, 12.137], [0.358, 5.767, 6.094], [2.357, 1.3, 9.936], [0.764, 9.34, 10.328], [5.62, 6.753, 7.556], [9.351, 6.058, 8.62], [1.765, 5.718, 10.235], [9.048, 4.964, 9.816], [4.083, 9.208, 6.079], [4.204, 4.976, 10.163], [1.483, 5.936, 11.827], [9.804, 0.37, 7.313], [9.683, 7.392, 9.442], [4.896, 7.964, 5.354], [0.142, 5.61, 7.715], [4.504, 1.344, 8.077], [6.672, 1.321, 12.332], [2.727, 5.792, 12.877], [0.369, 1.413, 8.017], [4.37, 0.25, 5.655], [4.358, 5.746, 13.15], [9.456, 5.36, 5.359], [9.109, 3.295, 14.596], [3.315, 7.041, 8.66], [1.551, 8.909, 11.69], [6.724, 10.46, 11.466], [8.207, 6.273, 7.506], [3.06, 4.377, 6.413], [7.349, 2.369, 7.102], [6.977, 1.496, 14.258], [9.15, 5.896, 22.109], [5.653, 8.703, 22.164], [7.386, 10.645, 17.972], [0.403, 9.854, 21.734], [9.152, 0.646, 22.11], [7.4, 4.604, 21.738], [7.758, 4.026, 17.334], [0.402, 8.384, 20.343], [0.4, 5.86, 20.151], [2.15, 5.897, 22.105], [3.554, 7.222, 16.472], [5.622, 10.778, 14.755], [2.152, 2.021, 20.635], [5.527, 9.842, 17.956], [7.404, 9.853, 21.738], [5.648, 3.454, 22.165], [5.651, 2.017, 20.64], [0.401, 4.604, 21.733], [7.399, 3.133, 20.352], [2.353, 3.021, 14.635], [2.152, 7.271, 20.635], [7.26, 5.873, 17.993], [3.91, 0.61, 20.152], [2.095, 7.113, 18.554], [2.152, 8.707, 22.16], [3.907, 5.861, 20.153], [3.902, 4.604, 21.735], [5.683, 7.062, 18.53], [3.287, 9.952, 16.175], [0.316, 10.802, 18.046], [7.402, 8.384, 20.349], [0.352, 9.532, 16.394], [9.166, 9.613, 18.315], [7.401, 5.857, 20.155], [2.021, 8.455, 16.858], [9.163, 8.247, 16.401], [5.894, 3.014, 16.833], [3.904, 8.385, 20.347], [9.149, 2.018, 20.638], [2.134, 9.768, 18.397], [2.116, 1.86, 18.435], [9.168, 6.715, 18.424], [0.517, 7.003, 16.479], [7.401, 0.608, 20.155], [9.211, 2.772, 16.661], [5.651, 5.894, 22.112], [9.193, 1.738, 18.447], [5.379, 4.783, 17.497], [7.654, 6.731, 16.284], [0.4, 0.61, 20.151], [1.976, 2.997, 16.706], [9.155, 8.706, 22.161], [3.898, 10.94, 18.028], [3.905, 9.854, 21.736], [0.399, 3.133, 20.344], [0.54, 5.807, 18.016], [6.15, 3.17, 14.847], [5.697, 1.828, 18.494], [0.126, 4.136, 17.024], [5.653, 7.268, 20.639], [3.902, 3.135, 20.346], [9.151, 7.269, 20.637], [5.652, 0.644, 22.114], [2.153, 0.647, 22.104], [0.622, 2.305, 12.859], [2.15, 3.457, 22.159], [7.481, 1.594, 16.427], [3.925, 6.07, 17.993], [3.956, 2.069, 16.576], [9.152, 3.456, 22.162], [5.04, 5.893, 14.558], [5.594, 8.339, 15.455], [1.013, 9.82, 12.882], [9.496, 9.516, 13.06], [2.446, 4.686, 17.681], [3.688, 0.862, 14.764], [0.43, 1.656, 16.437], [7.574, 5.469, 13.952], [9.023, 8.079, 14.404], [7.678, 9.549, 16.311]]}, "run_times": ["melt and quench of 2 cells with the learned potential PET-MAD, 64 runs (153 atoms): 2,117 to 4,718 s each on 4 vCPUs (AMD EPYC, Intel Xeon).", "r²SCAN relaxation, 128 runs (153 atoms): 93 to 873 s each on 16 vCPUs (AMD EPYC, Intel Xeon).", "HSE06 single point, 4 runs (153 atoms): 339 to 853 s each on 16 vCPUs (AMD EPYC, Intel Xeon)."]}